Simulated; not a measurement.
{"property": "XPS core-level shifts at a defect", "host": "rock-salt MgO", "formula": "MgO", "space_group": "Fm-3m", "defect": "Al on a site of Mg next to a vacancy of O", "symbol": "Al_Mg–v_O(+1)", "charge": 1, "series": ["Core-level shifts of Al in rock-salt MgO", "Core-level shifts of the host's atoms around a guest on a site of Mg next to a vacancy of O in rock-salt MgO"], "method": "Every value is calculated by DFT, and not measured, in the plane-wave PAW program VASP 6.6.1. The cell has 160 sites, on a lattice from r²SCAN in our DFT code, with one mean-value k-point, a cutoff of 410 eV and the PAW files Al_GW, Mg_GW and O. The start is the lowest state of this charge in an earlier search of many sites, shapes and spins, in r²SCAN and HSE06. Its relaxation is in the meta-GGA r²SCAN, as a closed shell. That state's bonds, charges and core levels are used to choose at most three atoms, within 5.5 Å of the defect. On that structure, r²SCAN, the screened hybrid HSE06 and the GGA PBEsol give each one's binding energy as the difference of two total energies (ΔSCF), without and with a whole core hole. Its electron leaves the cell, the valence electrons relax, and the atoms and the other core electrons are held. The hole has no spin, and there is no spin–orbit coupling. Such an energy holds a constant of the PAW file, so only its shift is given, from a reference in the same supercell. Our own code aligns each cell with the perfect one by its far atoms' core levels, and takes out the potential of a charged defect's images, as Kumagai and Oba's point charges (Phys. Rev. B 89, 195205) in the crystal's calculated static permittivity. Bader charges are from critic2, with the smooth valence density summed in the whole density's basins, so they can differ from all-electron ones. The warm-ups start from neutral atoms' density, which in a charged cell draws a harmless warning from VASP's mixer (BRMIX).", "definitions": "A positive shift is to a higher binding energy. It's that between two peaks of one sample, with one Fermi level, in the limit of few defects. A defect that moves the Fermi level also moves all the peaks together, which isn't counted. A charged defect's own potential is counted, with no screening by free carriers or by a nearby defect of the other sign. The initial-state part is from the Kohn–Sham core level in the ground state, and the screening part is the rest, which is negative where the electrons screen the hole better than at the reference. The final state is the one that an SCF with a closed shell reached, and there are no satellites, widths or intensities. Few atoms lie beside a dilute defect, so a shift doesn't show that its peak could be seen. A small v is a vacancy.", "lab_check": "This method missed its lab check, whose mark was a mean miss of 25%. On 36 shifts of a host's atom with one or two known bonds changed, r²SCAN's mean miss was 0.63 eV, or 56% of the measured shifts' mean size (59% in HSE06 and 52% in PBEsol). Of the 34 that were measured at 0.3 eV or more, it gave 33 the right sign and 1 almost no shift, but it gave the smaller shift of Si–H in silicon the wrong sign. All are lines of O, C, Si, Ge or As, so no metal's line was checked, and none was measured at a lone defect in a bulk crystal. They are of the same bond at a surface, at an interface or in a film, where its strain, screening and charge differ. Our shift was too large in 13 of the 14 where our defect was charged (mostly O–H), and too small in 15 of the 22 where it was neutral. On 6 shifts between two forms of a guest, mostly in heavily doped or implanted samples, r²SCAN's mean miss was 2.55 eV (89%), with every sign right. Most of that miss is from two shifts in SiO₂ between forms of opposite charge, which it made about 2.5 times too large.", "known_error": "In our tests in r²SCAN, a cell about twice as large moved 35 shifts at 16 charged defects by a mean 0.02 eV (1.5% of their mean size) and at most 0.08, and 12 shifts at 6 neutral ones by a mean 0.04 eV (6%) and at most 0.15, at a deep defect in silicon. A cutoff of 600 eV with harder PAW files for the light elements moved 20 shifts by a mean 0.01 eV (0.7%). Like atoms' core levels in the perfect cells differ by up to 0.04 eV, and mostly by under 0.01, so a shift of under 0.1 eV means little. Searching 61 defects again, with three times the random moves, found a lower state at 7 of their 183 stable charges (4%).", "notes": ["In our tests on a few gas molecules, the frozen core of this PAW file for Al put two Al 2p shifts a mean 0.15 eV (12%) off all-electron ΔSCF's in PySCF.", "In our test on one pair of gas molecules, the frozen core of this PAW file for Mg made the Mg 2p shift 13% larger than all-electron ΔSCF's in PySCF."], "lines": [{"line": "Al 2p", "atom": "Al1", "which": "the defect's own Al", "neighbours_in_r²SCAN": "5 O at 1.94 to 1.98 Å", "Bader_charge_in_r²SCAN_e": 1.17, "against": "the line of Al_Mg(+1) in the same crystal", "shift_eV": {"r²SCAN": -0.66, "HSE06": -0.59, "PBEsol": -0.55}, "agreement_between_methods": "The three methods agree on the sign. They span 0.11 eV, or 18% of their mean size.", "parts_in_r²SCAN_eV": {"initial_state": -0.14, "screening": -0.52}, "alignment_and_images_included_in_r²SCAN_eV": -0.04, "reference_sites_in_r²SCAN": [{"neighbours": "6 O at 1.97 Å", "Bader_charge_e": 2.5}]}, {"line": "O 1s", "atom": "O2", "which": "the O whose bonds the defect changes most, or one of several such, which is on or near a site of its own, 1.9 Å from the nearest part of the defect", "neighbours_in_r²SCAN": "1 Al at 1.94 Å and 5 Mg at 2.12 to 2.26 Å", "Bader_charge_in_r²SCAN_e": -1.68, "against": "the line of O in the perfect crystal", "shift_eV": {"r²SCAN": 0.78, "HSE06": 0.78, "PBEsol": 0.76}, "agreement_between_methods": "The three methods agree on the sign. They span 0.02 eV, or 3% of their mean size.", "parts_in_r²SCAN_eV": {"initial_state": 0.83, "screening": -0.05}, "alignment_and_images_included_in_r²SCAN_eV": 0.32, "reference_sites_in_r²SCAN": [{"neighbours": "6 Mg at 2.10 Å", "Bader_charge_e": -1.67}]}, {"line": "Mg 2p", "atom": "Mg7", "which": "the Mg whose bonds the defect changes most, or one of several such, which is on or near a site of its own, 2.1 Å from the nearest part of the defect", "neighbours_in_r²SCAN": "5 O at 2.08 to 2.12 Å", "Bader_charge_in_r²SCAN_e": 1.64, "against": "the line of Mg in the perfect crystal", "shift_eV": {"r²SCAN": 0.07, "HSE06": 0.1, "PBEsol": 0.12}, "agreement_between_methods": "The three methods don't settle the sign, as at least one is within 0.1 eV of zero. They span 0.05 eV.", "parts_in_r²SCAN_eV": {"initial_state": 0.41, "screening": -0.34}, "alignment_and_images_included_in_r²SCAN_eV": 0.32, "reference_sites_in_r²SCAN": [{"neighbours": "6 O at 2.10 Å", "Bader_charge_e": 1.67}]}], "structure_in_r²SCAN": {"shape": "One Al lies on a 6-fold site of Mg, with 5 O at 1.94 to 1.98 Å. A 6-fold site of O is empty, 2.13 Å from the Al.", "largest_force_eV_per_Å": 0.03, "triplet_above_the_closed_shell_at_this_structure_and_k_point_eV": 3.0, "nearest_and_most_shifted_atoms": {"columns": "atom, x, y and z (Å from the defect's middle), Bader charge (e), and initial-state shift (eV; Al 2p, Mg 2p and O 1s) from its own site in the perfect crystal, or for one of the defect's own atoms from its reference", "rows": ["Al1 0.000 1.066 0.000 +1.17 -0.14", "O2 0.000 3.011 0.000 -1.68 +0.83", "O3 0.000 1.049 1.979 -1.70 +0.82", "O4 -1.980 1.049 0.000 -1.70 +0.82", "O5 1.980 1.048 0.000 -1.70 +0.82", "O6 0.000 1.049 -1.981 -1.70 +0.82", "Mg7 0.000 -1.072 2.111 +1.64 +0.41", "Mg8 -2.111 -1.072 0.000 +1.64 +0.41", "Mg9 2.112 -1.072 0.000 +1.64 +0.41", "Mg10 0.000 -1.072 -2.112 +1.64 +0.41", "Mg11 0.000 -3.229 0.000 +1.64 +0.37", "O12 2.097 -1.060 2.097 -1.68 +0.36", "O13 -2.097 -1.060 2.097 -1.68 +0.36", "O14 2.097 -1.060 -2.098 -1.68 +0.36", "O15 -2.097 -1.060 -2.097 -1.68 +0.36", "O16 0.000 -3.168 2.095 -1.68 +0.36", "Mg17 -4.227 1.038 0.000 +1.67 +0.46", "Mg18 4.227 1.038 -0.001 +1.67 +0.46", "Mg19 -0.001 1.038 -4.227 +1.67 +0.46"]}, "references": {"Al_Mg(+1)": "One Al lies on a 6-fold site of Mg, with 6 O at 1.97 Å."}, "primitive_cell_Å": ["2.1019 -2.1019 0.0000", "-2.1019 0.0000 -2.1019", "2.1019 2.1019 0.0000"], "supercell_matrix": [[1, 4, 5], [-1, -2, 3], [3, -2, -1]], "nearest_image_Å": 12.6}, "run_times": ["r²SCAN relaxation in VASP, with core levels and a triplet's single point, 2 runs (159 to 160 atoms): 275 to 330 s each on 16 vCPUs (AMD EPYC).", "r²SCAN relaxation of the perfect cell in VASP, with core levels and Bader charges (160 atoms): 262 s on 16 vCPUs (AMD EPYC).", "r²SCAN single point in VASP, and its Bader charges in critic2, 3 runs (159 to 160 atoms): 206 to 300 s each on 16 vCPUs (AMD EPYC).", "r²SCAN single points without a core hole and with each, in VASP, from a semilocal warm-up, 4 runs (159 to 160 atoms): 244 to 636 s each on 16 vCPUs (AMD EPYC, Intel Xeon).", "HSE06 single point without a core hole, in VASP, from a semilocal warm-up, 3 runs (159 to 160 atoms): 462 to 586 s each on 16 vCPUs (AMD EPYC, Intel Xeon).", "HSE06 single point with a core hole, in VASP, from a semilocal warm-up, 6 runs (159 to 160 atoms): 497 to 730 s each on 16 vCPUs (AMD EPYC).", "PBEsol single points without a core hole and with each, in VASP, from a semilocal warm-up, 4 runs (159 to 160 atoms): 115 to 181 s each on 16 vCPUs (AMD EPYC).", "PBEsol single point without a core hole, in VASP, from a semilocal warm-up (160 atoms): 59 s on 16 vCPUs (AMD EPYC)."]}